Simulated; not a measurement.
{"material": "Ta₃Sn on 4H-SiC(000-1)", "family": "contacts to silicon carbide", "design": {"semiconductor": "4H-SiC", "face": "(000-1)", "contact": "Ta3Sn"}, "name": "Ta₃Sn on 4H-SiC(000-1)", "semiconductor": "4H-SiC", "semiconductor_face": "(000-1)", "contact": "Ta3Sn", "contact_structure": "relaxed from COD 4123983", "contact_space_group": "Pm-3n", "spin": "none, so any magnetic order is left out", "terminating_element": null, "segregated_element": null, "method": "Periodic cells of alternating semiconductor and contact, each with two interfaces and its own orientation of the contact, which takes the strain. The learned potential PET-MAD chose each cell's endings and arrangement. Our DFT code then relaxed all but the semiconductor's middle in r²SCAN (PAW, 480 eV). A barrier joins r²SCAN's Fermi level to the bulk's HSE06 band edges through the electrostatic potential in that middle, with spin–orbit coupling in the valence edge. It is the named face's, and the interface energy is the mean of that face's and the opposite one's. The interface energy is against the bulk semiconductor and the strained contact, whose strain energy is the learned potential's, at the chemical potentials given, which are in the middle of any range that is left free, and against the pure element for any added atoms. That with no reservoir has each cell at the potentials that favour it least, of those that the two crystals allow. A relaxation has settled once its forces are under 0.12 eV/Å and the next step promises under 0.03 eV, or once they are under 0.35 eV/Å and two steps have gained under 0.03 eV.", "check_against_measurements": {"summary": "This method failed its comparison with measurements on such contacts. Against 8 published barriers of cleanly laid or reacted contacts on bare 6H-SiC, it was 0.39 eV off (root mean square), and 0.18 eV too high on average. Seven more, on oxygen-covered 3C-SiC, were 0.71 eV too low. Over all 15, the difference between two contacts was 0.51 eV off, which is worse than the 0.41 eV of predicting none, and had the right sign in only 12 of 23 pairs that differ by 0.2 eV or more. Most compounds, and interface energies, are unchecked. The calculated gaps are 0.11 to 0.14 eV under the measured ones in Hara's thesis (Kyoto University). So these values are this method's, and aren't known to be a real contact's.", "properties": {}}, "notes": ["with one cell, the barrier is that of the arrangement found, and another search could give a different one", "on this polar face the barrier is rough, as the potential's slope in the semiconductor's middle is followed in a straight line to the face", "every interface is clean and at 0 K; the search lets the outer 3 to 4 Å of each crystal mix, which for a reactive metal can take up most or all of the contact, as that may be only 11 Å thick", "the search is short and can miss the lowest arrangement, and the barriers have no image lowering or band bending", "the k-mesh is shifted to leave out the zone's centre, so states at a band's very edge aren't sampled; a negative barrier means that the Fermi level lies in the band, and its size is rough", "VASP supplied the band edges' small steps from the k-mesh to the true extrema, and the spin–orbit shift", "the search could add or remove outer atoms, so the element that meets the contact needn't be the one that usually ends this face"], "electron_barrier_eV": 1.77, "hole_barrier_eV": 1.37, "hse06_band_gap_eV": 3.14, "interface_energy_J_per_m2": 1.51, "interface_energy_with_no_reservoir_J_per_m2": 1.89, "values_are": "means over the cells", "cells_without_a_result": 0, "barrier_standard_error_eV": 0.27, "barrier_standard_error_is": "from the 0.27 eV by which such a contact's cells usually scatter", "chemical_potentials_against_the_elements_eV": {"Si": -0.36, "C": -0.36, "Ta": -0.08, "Sn": -0.23}, "cells": [{"contact_face": "(210)", "contact_strains_percent": [3.9, 0.6], "area_angstrom2": 65.5, "formula": "C64Si72Sn11Ta37", "electron_barrier_eV": 1.77, "hole_barrier_eV": 1.37, "interface_energy_J_per_m2": 1.51, "rough_electron_barrier_at_the_opposite_face_eV": 0.79, "k_mesh": [6, 2, 1], "largest_force_eV_per_angstrom": 0.108, "relaxation_settled": true, "thickest_mixed_layer_angstrom": 1.2, "contact_atoms": 48, "contact_atoms_over_3.6_angstrom_from_the_semiconductors": 30, "structure_from_the_learned_potential": {"lattice_angstrom": [[4.614, 2.664, 0.0], [-6.152, 10.655, 0.0], [-0.369, 0.527, 36.015]], "species": ["Ta", "Ta", "Ta", "Ta", "Sn", "Ta", "Sn", "Sn", "Ta", "Ta", "Ta", "Ta", "Ta", "Ta", "Si", "Si", "Si", "Si", "Si", "Si", "Si", "Si", "C", "C", "C", "C", "C", "C", "C", "C", "Si", "Si", "Si", "Si", "Si", "Si", "Si", "Si", "C", "C", "C", "C", "C", "C", "C", "C", "Si", "Si", "Si", "Si", "Si", "Si", "Si", "Si", "C", "C", "C", "C", "C", "C", "C", "C", "Si", "Si", "Si", "Si", "Si", "Si", "Si", "Si", "C", "C", "C", "C", "C", "C", "C", "C", "Si", "Si", "Si", "Si", "Si", "Si", "Si", "Si", "C", "C", "C", "C", "C", "C", "C", "C", "Si", "Si", "Si", "Si", "Si", "Si", "Si", "Si", "C", "C", "C", "C", "C", "C", "C", "C", "Si", "Si", "Si", "Si", "Si", "Si", "Si", "Si", "C", "C", "C", "C", "C", "C", "C", "C", "Si", "Si", "Si", "Si", "Si", "Si", "Si", "Si", "C", "C", "C", "C", "C", "C", "C", "C", "Si", "Si", "Si", "Si", "Si", "Si", "Si", "Ta", "Si", "Ta", "Ta", "Ta", "Ta", "Ta", "Sn", "Ta", "Sn", "Ta", "Ta", "Sn", "Ta", "Ta", "Ta", "Ta", "Sn", "Ta", "Ta", "Sn", "Ta", "Ta", "Ta", "Ta", "Sn", "Ta", "Ta", "Sn", "Ta", "Ta", "Ta", "Ta", "Sn", "Ta"], "cartesian_positions_angstrom": [[-0.104, 1.354, -14.881], [-0.554, 5.175, -14.896], [2.172, 2.812, -14.852], [-3.769, 10.304, -14.814], [-1.903, 7.83, -14.804], [1.076, 7.834, -14.51], [-1.618, 11.821, -13.402], [0.076, 3.441, -12.842], [1.614, 6.086, -12.48], [-1.454, 6.193, -12.421], [-0.094, 8.982, -12.413], [1.562, 0.928, -12.375], [-3.193, 8.892, -12.366], [3.114, 3.56, -12.244], [1.528, 7.984, -10.425], [-3.061, 10.674, -10.395], [-0.044, 10.668, -10.39], [-1.561, 7.999, -10.389], [0.021, 5.307, -10.375], [-6.128, 10.635, -10.356], [1.53, 2.665, -10.319], [-1.522, 2.687, -10.326], [-1.539, 6.21, -9.811], [-0.009, 8.877, -9.795], [-3.096, 8.882, -9.793], [1.534, 6.226, -9.773], [-4.604, 11.541, -9.747], [3.088, 3.559, -9.744], [-1.546, 11.543, -9.741], [0.007, 3.56, -9.699], [-1.539, 6.214, -7.893], [-0.004, 8.88, -7.892], [-3.084, 8.884, -7.888], [-1.54, 11.544, -7.858], [1.538, 6.222, -7.866], [-4.608, 11.544, -7.853], [3.083, 3.555, -7.853], [0.005, 3.558, -7.83], [-3.078, 7.104, -7.284], [-0.006, 7.105, -7.275], [-1.541, 9.761, -7.269], [-4.613, 9.766, -7.256], [-1.542, 4.449, -7.256], [-3.074, 12.434, -7.245], [1.546, 4.45, -7.247], [0.006, 1.777, -7.242], [-3.076, 12.432, -5.344], [0.002, 1.776, -5.341], [-1.538, 9.765, -5.358], [-4.611, 9.766, -5.35], [-0.002, 7.106, -5.359], [-3.076, 7.105, -5.363], [1.542, 4.445, -5.344], [-1.541, 4.447, -5.349], [-1.537, 11.541, -4.728], [1.539, 0.887, -4.722], [0.001, 8.88, -4.733], [-3.074, 8.877, -4.73], [1.536, 6.221, -4.726], [-1.539, 6.221, -4.73], [3.076, 3.553, -4.72], [-0.001, 3.556, -4.726], [-1.538, 11.543, -2.832], [1.538, 0.888, -2.832], [0.0, 8.879, -2.832], [-3.076, 8.879, -2.832], [1.538, 6.215, -2.832], [-1.538, 6.215, -2.832], [3.076, 3.552, -2.832], [0.0, 3.552, -2.832], [0.0, 10.655, -2.209], [-3.076, 10.655, -2.209], [-3.076, 5.327, -2.209], [-1.538, 7.991, -2.209], [-1.538, 2.664, -2.209], [0.0, 5.327, -2.209], [0.0, 0.0, -2.209], [1.538, 2.664, -2.209], [0.0, 10.655, -0.315], [-3.076, 10.655, -0.315], [-3.076, 5.327, -0.315], [-1.538, 7.991, -0.315], [-1.538, 2.664, -0.315], [0.0, 5.327, -0.315], [0.0, 0.0, -0.315], [1.538, 2.664, -0.315], [-1.538, 11.543, 0.315], [1.538, 0.888, 0.315], [0.0, 8.879, 0.315], [-3.076, 8.879, 0.315], [1.538, 6.215, 0.315], [-1.538, 6.215, 0.315], [3.076, 3.552, 0.315], [0.0, 3.552, 0.315], [-1.538, 11.543, 2.203], [1.538, 0.888, 2.203], [0.0, 8.879, 2.203], [-3.076, 8.879, 2.203], [1.538, 6.215, 2.203], [-1.538, 6.215, 2.203], [3.076, 3.552, 2.203], [0.0, 3.552, 2.203], [-3.076, 12.431, 2.826], [0.0, 1.776, 2.826], [-1.538, 9.767, 2.826], [-4.614, 9.767, 2.826], [0.0, 7.103, 2.826], [-3.076, 7.103, 2.826], [1.538, 4.44, 2.826], [-1.538, 4.44, 2.826], [-3.066, 12.43, 4.724], [0.016, 1.779, 4.709], [-1.552, 9.767, 4.743], [-4.623, 9.764, 4.738], [-0.005, 7.099, 4.713], [-3.09, 7.099, 4.73], [1.551, 4.445, 4.702], [-1.535, 4.443, 4.712], [-1.546, 11.54, 5.417], [1.553, 0.886, 5.356], [-0.021, 8.863, 5.365], [-3.093, 8.872, 5.389], [1.538, 6.219, 5.333], [-1.545, 6.221, 5.353], [3.092, 3.556, 5.321], [0.017, 3.56, 5.314], [0.046, 3.563, 7.187], [3.096, 3.571, 7.198], [1.556, 6.213, 7.217], [-1.552, 6.213, 7.24], [1.563, 0.922, 7.246], [-0.033, 8.833, 7.253], [-3.12, 8.846, 7.286], [-1.545, 11.543, 7.347], [-1.502, 2.693, 7.761], [1.583, 2.692, 7.821], [-3.066, 5.303, 7.83], [-0.003, 5.338, 7.814], [0.03, 0.053, 7.871], [-0.041, 10.584, 7.915], [-1.597, 7.97, 7.941], [-3.105, 10.626, 7.953], [-1.258, 2.689, 9.628], [0.003, 0.708, 9.666], [0.027, 5.167, 9.692], [-3.076, 5.434, 9.718], [0.068, 10.04, 9.749], [-3.216, 10.48, 9.851], [-1.87, 7.985, 9.872], [1.708, 2.971, 9.985], [-1.988, 12.369, 11.209], [1.686, 6.103, 11.436], [-1.317, 6.276, 11.739], [-4.498, 11.502, 11.795], [-1.682, 9.828, 11.836], [-4.04, 8.597, 11.891], [0.03, 3.64, 12.169], [3.008, 3.882, 12.467], [0.605, 8.348, 12.991], [-1.854, 12.565, 13.75], [-2.014, 7.536, 14.136], [-3.472, 10.147, 14.28], [0.643, 5.531, 14.258], [1.111, 2.058, 14.277], [-1.719, 4.211, 14.283], [-0.561, 10.433, 14.775], [3.016, 4.063, 15.395], [0.585, 8.333, 15.962], [0.366, 3.32, 16.525], [-1.127, 5.962, 16.555], [-5.357, 10.581, 16.524], [-3.038, 11.922, 16.552], [-2.627, 8.543, 16.555], [1.806, 6.196, 17.089], [-0.673, 10.488, 17.723], [2.98, 4.087, 18.318], [-3.315, 9.74, 18.875], [1.29, 1.694, 18.794], [-2.875, 6.401, 18.89], [-0.555, 7.689, 18.872], [-0.213, 4.346, 18.882], [-1.945, 12.613, 19.538], [1.822, 6.161, 20.046], [-0.521, 10.61, 20.659]]}, "structure_relaxed_in_r2scan": {"lattice_angstrom": [[4.614, 2.664, 0.0], [-6.152, 10.655, 0.0], [-0.575, 0.52, 36.034]], "species": ["Ta", "Ta", "Ta", "Ta", "Sn", "Ta", "Sn", "Sn", "Ta", "Ta", "Ta", "Ta", "Ta", "Ta", "Si", "Si", "Si", "Si", "Si", "Si", "Si", "Si", "C", "C", "C", "C", "C", "C", "C", "C", "Si", "Si", "Si", "Si", "Si", "Si", "Si", "Si", "C", "C", "C", "C", "C", "C", "C", "C", "Si", "Si", "Si", "Si", "Si", "Si", "Si", "Si", "C", "C", "C", "C", "C", "C", "C", "C", "Si", "Si", "Si", "Si", "Si", "Si", "Si", "Si", "C", "C", "C", "C", "C", "C", "C", "C", "Si", "Si", "Si", "Si", "Si", "Si", "Si", "Si", "C", "C", "C", "C", "C", "C", "C", "C", "Si", "Si", "Si", "Si", "Si", "Si", "Si", "Si", "C", "C", "C", "C", "C", "C", "C", "C", "Si", "Si", "Si", "Si", "Si", "Si", "Si", "Si", "C", "C", "C", "C", "C", "C", "C", "C", "Si", "Si", "Si", "Si", "Si", "Si", "Si", "Si", "C", "C", "C", "C", "C", "C", "C", "C", "Si", "Si", "Si", "Si", "Si", "Si", "Si", "Ta", "Si", "Ta", "Ta", "Ta", "Ta", "Ta", "Sn", "Ta", "Sn", "Ta", "Ta", "Sn", "Ta", "Ta", "Ta", "Ta", "Sn", "Ta", "Ta", "Sn", "Ta", "Ta", "Ta", "Ta", "Sn", "Ta", "Ta", "Sn", "Ta", "Ta", "Ta", "Ta", "Sn", "Ta"], "cartesian_positions_angstrom": [[-0.054, 1.374, -14.893], [-0.524, 5.233, -14.899], [2.155, 2.909, -14.854], [-3.706, 10.352, -14.794], [-1.862, 7.856, -14.8], [1.103, 7.873, -14.535], [-1.596, 11.966, -13.556], [0.091, 3.458, -12.854], [1.638, 6.048, -12.562], [-1.476, 6.154, -12.391], [-0.108, 8.969, -12.403], [1.578, 0.945, -12.393], [-3.213, 8.87, -12.385], [3.092, 3.584, -12.24], [1.523, 7.971, -10.437], [-3.05, 10.679, -10.432], [-0.056, 10.661, -10.396], [-1.568, 7.996, -10.415], [0.048, 5.306, -10.384], [-6.112, 10.618, -10.391], [1.519, 2.664, -10.335], [-1.513, 2.717, -10.344], [-1.533, 6.203, -9.809], [-0.013, 8.87, -9.781], [-3.103, 8.88, -9.79], [1.545, 6.224, -9.734], [-4.602, 11.538, -9.743], [3.09, 3.563, -9.775], [-1.548, 11.541, -9.732], [0.013, 3.566, -9.688], [-1.538, 6.21, -7.898], [-0.005, 8.876, -7.892], [-3.086, 8.884, -7.894], [-1.543, 11.542, -7.863], [1.542, 6.219, -7.849], [-4.609, 11.541, -7.86], [3.083, 3.554, -7.87], [0.006, 3.558, -7.829], [-3.077, 7.103, -7.28], [-0.006, 7.102, -7.263], [-1.543, 9.76, -7.262], [-4.614, 9.766, -7.25], [-1.539, 4.448, -7.239], [-3.077, 12.436, -7.245], [1.55, 4.444, -7.236], [0.004, 1.772, -7.241], [-3.075, 12.433, -5.348], [0.002, 1.772, -5.346], [-1.539, 9.764, -5.359], [-4.612, 9.766, -5.353], [-0.004, 7.105, -5.357], [-3.076, 7.103, -5.365], [1.545, 4.442, -5.342], [-1.54, 4.446, -5.345], [-1.537, 11.541, -4.728], [1.54, 0.887, -4.722], [0.001, 8.88, -4.732], [-3.076, 8.876, -4.729], [1.536, 6.219, -4.724], [-1.54, 6.22, -4.726], [3.078, 3.552, -4.718], [0.001, 3.552, -4.725], [-1.538, 11.543, -2.832], [1.538, 0.888, -2.832], [0.0, 8.879, -2.832], [-3.076, 8.879, -2.832], [1.538, 6.215, -2.832], [-1.538, 6.215, -2.832], [3.076, 3.552, -2.832], [0.0, 3.552, -2.832], [0.0, 10.655, -2.209], [-3.076, 10.655, -2.209], [-3.076, 5.327, -2.209], [-1.538, 7.991, -2.209], [-1.538, 2.664, -2.209], [0.0, 5.327, -2.209], [0.0, 0.0, -2.209], [1.538, 2.664, -2.209], [0.0, 10.655, -0.315], [-3.076, 10.655, -0.315], [-3.076, 5.327, -0.315], [-1.538, 7.991, -0.315], [-1.538, 2.664, -0.315], [0.0, 5.327, -0.315], [0.0, 0.0, -0.315], [1.538, 2.664, -0.315], [-1.538, 11.543, 0.315], [1.538, 0.888, 0.315], [0.0, 8.879, 0.315], [-3.076, 8.879, 0.315], [1.538, 6.215, 0.315], [-1.538, 6.215, 0.315], [3.076, 3.552, 0.315], [0.0, 3.552, 0.315], [-1.538, 11.543, 2.203], [1.538, 0.888, 2.203], [0.0, 8.879, 2.203], [-3.076, 8.879, 2.203], [1.538, 6.215, 2.203], [-1.538, 6.215, 2.203], [3.076, 3.552, 2.203], [0.0, 3.552, 2.203], [-3.076, 12.431, 2.826], [0.0, 1.776, 2.826], [-1.538, 9.767, 2.826], [-4.614, 9.767, 2.826], [0.0, 7.103, 2.826], [-3.076, 7.103, 2.826], [1.538, 4.44, 2.826], [-1.538, 4.44, 2.826], [-3.071, 12.427, 4.73], [0.009, 1.777, 4.713], [-1.553, 9.772, 4.75], [-4.623, 9.764, 4.75], [-0.005, 7.105, 4.712], [-3.08, 7.109, 4.728], [1.542, 4.442, 4.706], [-1.543, 4.443, 4.716], [-1.548, 11.542, 5.421], [1.546, 0.886, 5.354], [-0.008, 8.879, 5.339], [-3.091, 8.877, 5.398], [1.526, 6.218, 5.326], [-1.544, 6.224, 5.338], [3.085, 3.553, 5.312], [0.005, 3.557, 5.31], [0.022, 3.549, 7.188], [3.068, 3.564, 7.192], [1.531, 6.218, 7.215], [-1.548, 6.216, 7.227], [1.547, 0.923, 7.251], [-0.002, 8.861, 7.218], [-3.083, 8.856, 7.316], [-1.545, 11.548, 7.365], [-1.54, 2.688, 7.738], [1.563, 2.69, 7.829], [-3.066, 5.317, 7.827], [-0.025, 5.327, 7.805], [0.01, 0.055, 7.868], [-0.012, 10.604, 7.934], [-1.529, 7.98, 7.895], [-3.115, 10.639, 7.969], [-1.362, 2.68, 9.61], [-0.083, 0.69, 9.661], [-0.069, 5.09, 9.673], [-3.111, 5.41, 9.73], [0.029, 10.05, 9.778], [-3.281, 10.536, 9.868], [-1.296, 8.039, 9.795], [1.619, 2.97, 10.026], [-2.133, 12.402, 11.273], [1.539, 6.029, 11.447], [-1.441, 6.279, 11.658], [-4.649, 11.512, 11.81], [-1.828, 9.794, 11.848], [-4.194, 8.547, 11.976], [-0.089, 3.607, 12.213], [2.862, 3.879, 12.551], [0.482, 8.316, 12.996], [-1.961, 12.593, 13.816], [-2.137, 7.526, 14.122], [-3.58, 10.163, 14.301], [0.53, 5.527, 14.274], [1.027, 2.054, 14.332], [-1.848, 4.254, 14.296], [-0.669, 10.437, 14.761], [2.904, 4.092, 15.448], [0.44, 8.361, 16.003], [0.242, 3.366, 16.556], [-1.263, 5.968, 16.576], [-5.474, 10.599, 16.544], [-3.166, 11.936, 16.602], [-2.73, 8.552, 16.582], [1.656, 6.212, 17.076], [-0.775, 10.525, 17.728], [2.846, 4.137, 18.369], [-3.429, 9.816, 18.872], [1.151, 1.714, 18.826], [-3.041, 6.44, 18.899], [-0.714, 7.734, 18.853], [-0.365, 4.347, 18.932], [-2.089, 12.616, 19.483], [1.655, 6.21, 20.038], [-0.683, 10.668, 20.71]]}}], "notes_on_the_results": {"notes": ["the search could add or remove atoms at the chemical potentials given, as if from a reservoir, and the interface energy includes what that gained; had the two crystals been their only source, with pure elements left over, the same cells would give 1.89 J/m², or less if those elements reacted in turn"]}, "run_times": ["structure search with the learned potential PET-MAD (184 atoms): 890 s on 16 vCPUs (AMD EPYC).", "r²SCAN relaxation in our DFT code (184 atoms): 504 s on 16 vCPUs (AMD EPYC).", "r²SCAN single point in our DFT code (184 atoms): 428 s on 16 vCPUs (AMD EPYC)."]}